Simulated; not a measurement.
{"formula": "Cs4AgI2Cl", "space_group": "P2/m", "property": "electric field gradients and quadrupole couplings", "method": {"name": "r²SCAN+rVV10", "program": "dft", "known_error": "In our tests on 74 crystals, 83 quadrupole couplings of various elements lay typically 10% from the measured ones, and within 25% four times in five, though small ones can be far off."}, "notes": ["The gradients are for atoms at rest. Vzz is the tensor's principal value of largest size. A coupling is the size of eQVzz/h, for the isotope's tabulated quadrupole moment Q (Stone, IAEA, INDC(NDS)-0833, 2021). A site's number counts its element's sites in the structure's order.", "Spin–orbit coupling is left out, which can move the gradients at and beside I. In our tests it moved some heavy elements' by next to nothing, and Bi's in Bi₂Se₃ by over half.", "The remaining notes are on the crystal's structure and ground state.", "r²SCAN+rVV10 puts Cu's and Ag's filled d levels too high, so such a compound's gap is typically 1 to 2 eV too narrow, and can close."], "caution": "Some of these results are doubtful; see the notes after them.", "values": {"sites": {"Cs1": {"Vzz_1e21_V_per_m2": 0.86, "asymmetry": 0.62, "isotope": "133Cs", "quadrupole_coupling_size_MHz": 0.072, "highest_NQR_line_MHz": 0.015}, "Cs2": {"Vzz_1e21_V_per_m2": -0.85, "asymmetry": 0.65, "isotope": "133Cs", "quadrupole_coupling_size_MHz": 0.071, "highest_NQR_line_MHz": 0.014}, "Ag": {"Vzz_1e21_V_per_m2": 0.63, "asymmetry": 0.99}, "I1": {"Vzz_1e21_V_per_m2": 1.73, "asymmetry": 0.92, "isotope": "127I", "quadrupole_coupling_size_MHz": 28.8, "highest_NQR_line_MHz": 7.72}, "I2": {"Vzz_1e21_V_per_m2": 2.14, "asymmetry": 0.53, "isotope": "127I", "quadrupole_coupling_size_MHz": 35.6, "highest_NQR_line_MHz": 10.2}, "Cl": {"Vzz_1e21_V_per_m2": 0.31, "asymmetry": 0.94, "Vzz_axis": "along b", "isotope": "35Cl", "quadrupole_coupling_size_MHz": 0.617, "highest_NQR_line_MHz": 0.351}}}, "structure": {"cell": {"a": 9.1, "b": 5.231, "c": 9.097, "beta": 109.26}, "sites": [["Cs", "2m", 0.2268, 0, 0.7332], ["Cs", "2n", 0.2331, 0.5, 0.2549], ["Ag", "1a", 0, 0, 0], ["I", "1e", 0.5, 0.5, 0], ["I", "1g", 0.5, 0, 0.5], ["Cl", "1f", 0, 0.5, 0.5]], "relaxed_in": "r²SCAN+rVV10", "starting_structure": "a calculated one from the Alexandria database"}, "ground_state": {"method": "r²SCAN+rVV10", "program": "dft", "energy_above_hull_meV_per_atom": 104, "magnetic_order": "none"}, "notes_on_the_results": {"notes": ["By Löwdin's projections, Cl's p orbital along the axis of Vzz holds 1.84 electrons, and the two across it 1.85 each on average. These counts move charge from anions to cations, so they compare only between sites with like neighbours, and to about 0.03 electron. In our tests an imbalance of under 0.2 electron followed the gradient poorly.", "Where the asymmetry is near 1, Vzz's sign and axis say little."]}, "run_times": {"this_property": ["r²SCAN+rVV10 single point with electric field gradients (8 atoms, 96 k-points): 36 s on 4 vCPUs (Intel Xeon).", "r²SCAN+rVV10 single point (8 atoms, 96 k-points): 44 s on 4 vCPUs (Intel Xeon).", "Together these used 5.3 vCPU-minutes."]}}